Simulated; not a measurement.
{"formula": "LaSe2F", "space_group": "Cm", "property": "refractive index and optical absorption", "method": {"name": "r²SCAN by independent particles, moved to HSE06's gap, without excitons, local fields, phonons or spin–orbit coupling", "program": "dft", "known_error": "In our tests on 54 crystals with direct gaps over 1.2 eV, it missed the refractive index measured below the gap by 3% on average, while Abbe numbers were about a quarter too high, and absorption near the edge was often only half the measured."}, "notes": ["Local fields, which are strong in a molecule or a molecular ion, would lower the index most along its bonds, and can halve the birefringence. r²SCAN misplaces the f levels of La, so the transitions from or to them are unreliable.", "Coordinates of k are in the reciprocal axes of the conventional cell."], "caution": "Some of these results are doubtful; see the notes after them.", "values": {"refractive_index_at_long_wavelengths": 2.59, "electronic_permittivity": 6.73, "refractive_index_at_589_nm": 2.86, "refractive_index_at_589_nm_by_polarisation": {"along b": 2.39, "at 27° from c": 2.87, "at 52° from a": 3.25}, "birefringence_at_long_wavelengths": 0.48, "birefringence_at_589_nm": 0.864, "abbe_number": null, "onset_of_direct_absorption_at_1_per_μm_eV": 1.7, "onset_above_band_gap_eV": 0.83, "onset_of_direct_absorption_at_10_per_μm_eV": 2.86, "direct_absorption_at_589_nm_per_μm": 2.6, "efficiency_of_an_ideal_solar_cell_0.5_μm_thick_by_direct_absorption_percent": 16.5}, "structure": {"cell": {"a": 10.727, "b": 4.204, "c": 8.986, "beta": 114.88}, "sites": [["La", "2a", 0, 0, 0], ["La", "2a", 0.408, 0, 0.5745], ["Se", "2a", 0.1326, 0, 0.6131], ["Se", "2a", 0.2567, 0, 0.9073], ["Se", "2a", 0.4883, 0, 0.2603], ["Se", "2a", 0.7186, 0, 0.2818], ["F", "2a", 0.524, 0, 0.8715], ["F", "2a", 0.8872, 0, 0.7024]], "relaxed_in": "r²SCAN", "starting_structure": "a calculated one from the Alexandria database"}, "ground_state": {"method": "r²SCAN", "program": "dft", "energy_above_hull_meV_per_atom": 79, "magnetic_order": "none"}, "notes_on_the_results": {"notes": ["Every transition is moved up by 0.53 eV, which makes the least direct gap 1.10 eV, as in HSE06. The band gap in HSE06 is 0.88 eV, and without phonons nothing is absorbed between the two.", "The transition across r²SCAN's least direct gap, at the zone-boundary point k = (1, 0, −0.5), is weak: its Kane energy 2|p|²/m is 0.05 eV, as a mean over polarisations. The first transition at that point whose mean Kane energy is 1 eV or more lies 2.92 eV higher.", "Direct absorption that is under 1 per μm, but can still matter in a thick piece, begins at the least direct gap of 1.10 eV.", "Some polarisation reaches 1 per μm at 1.14 eV, and at 1.93 eV all of them do, a spread of 0.79 eV. The first polarisation lies along b and the last nearly perpendicular to the ab plane, 90° apart. In between, the strongest absorption falls back to 1.6 per μm, at 1.58 eV.", "Up to 8 eV, the mean ε₂, smoothed by 0.1 eV, has peaks of 7.2 at 3.7 eV and 7.9 at 6.1 eV.", "Light of 589 nm lies above the direct gap, so the index there is the real part of a complex one, which we haven't tested and which can change fast with the wavelength. The mean index rises by 0.2069 from 656 to 486 nm, for an Abbe number of 9.0, which doesn't count, since the crystal absorbs at or near those wavelengths.", "Sunlight (AM1.5G) offers 52.1 mA/cm² above the band gap of 0.88 eV, of which a film 500 nm thick on a mirror, with no reflection at its front, absorbs 31.0 by direct transitions. With only the radiative loss of a perfect absorber with that gap, a film's efficiency would be 16.5%.", "The onsets share the error of HSE06's gap. In our tests on 27 semiconductors to which it gave under 1 eV, HSE06 missed the measured gap by 0.2 eV on average.", "The remaining notes are on the crystal's structure and ground state.", "In r²SCAN, a gap as narrow as this crystal's is often half the real one, or less."]}, "run_times": {"this_property": ["HSE06 single point with band energies (8 atoms, 100 k-points, bands at 1 k-point): 28 s on 16 vCPUs (Intel Xeon).", "r²SCAN single point with independent-particle optics (8 atoms, 240 k-points, 109 bands, k·p interpolation between the k-points): 59 s on 4 vCPUs (AMD EPYC).", "r²SCAN single point with independent-particle optics (8 atoms, 240 k-points, 1 k-point for the optics, 37 empty bands): 29 s on 4 vCPUs (AMD EPYC).", "Together these used 13 vCPU-minutes."]}}